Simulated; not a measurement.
{"formula": "Na2CO3", "space_group": "P6_3/mmc", "property": "electronic permittivity and Born charges", "method": {"name": "HSE06 perturbation theory, with the ions held, on the structure from r²SCAN", "program": "dft", "known_error": "In our tests of HSE06 on 19 crystals without moments, the electronic permittivity was typically 2% from the measured one, and at worst 35% too low."}, "notes": ["The indices and the reflectance, at normal incidence, hold well below the gap and above the vibrations, and the polarisability is by Clausius and Mossotti's relation. A single permittivity is a mean over directions, and the single index and the reflectance follow from the mean electronic permittivity. The principal indices are listed lowest first, and the birefringence is their spread.", "Tensors have x along a and y in the plane of a and b, and a Born tensor is that of the atom at its site's listed position, with a row for each direction of the field. An element's sites are numbered in the structure's order.", "The remaining notes are on the crystal's structure and ground state.", "A real form can lie above another if it is made at high pressure or temperature. DFT can also misrank two forms, as r²SCAN puts rutile above anatase, and hcp Co above bcc.", "The gap in r²SCAN is typically 20 to 30% too narrow, by our tests."], "caution": "Some of these results are doubtful; see the notes after them.", "values": {"electronic_permittivity": 2.16, "refractive_index": 1.47, "principal_refractive_indices": [1.382, 1.512, 1.512], "birefringence": 0.13, "reflectance_below_the_gap": 0.036, "electronic_polarisability_Å3_per_formula_unit": 4.81, "electronic_permittivity_tensor": [[2.29, 0, 0], [0, 2.29, 0], [0, 0, 1.91]], "born_charges_e": [{"site": "Na1", "mean": 1.12, "tensor": [[1.15, 0, 0], [0, 1.15, 0], [0, 0, 1.08]]}, {"site": "Na2", "mean": 1.1, "tensor": [[1.11, 0, 0], [0, 1.11, 0], [0, 0, 1.08]]}, {"site": "C", "mean": 1.96, "tensor": [[2.84, 0, 0], [0, 2.84, 0], [0, 0, 0.2]]}, {"site": "O", "mean": -1.4, "tensor": [[-1.09, 0, 0], [0, -2.3, 0], [0, 0, -0.79]]}]}, "measured": ["Measured on Na2CO3 (phase not stated): refractive index 1.535 (at 589 nm, anisotropic crystal).", "Measured on Na2CO3 (phase not stated): refractive index 1.535 (single listed value)."], "structure": {"cell": {"a": 5.216, "c": 6.132}, "sites": [["Na", "2a", 0, 0, 0], ["Na", "2c", "1/3", "2/3", 0.25], ["C", "2d", "1/3", "2/3", 0.75], ["O", "6h", 0.809, 0.618, 0.25]], "relaxed_in": "r²SCAN", "starting_structure": "a calculated one from the Materials Project"}, "ground_state": {"method": "r²SCAN", "program": "dft", "energy_above_hull_meV_per_atom": 27, "magnetic_order": "none"}, "notes_on_the_results": {"notes": ["The structure's stability wasn't tested in HSE06. In r²SCAN a vibration at Γ is imaginary, at 133i cm⁻¹.", "The remaining notes are on the crystal's structure and ground state.", "The crystal lies 27 meV per atom above another structure of this formula, one built by analogy with a form of K₂CO₃, in space group P2_1/c."]}, "run_times": {"this_property": ["HSE06 single point (12 atoms, 3×3×3 k-mesh): 7 s on 16 vCPUs (Intel Xeon).", "HSE06 DFPT permittivity and Born charges with their ground state (12 atoms, 3×3×3 k-mesh, further k-points of its own for the field's response): 39 s on 16 vCPUs (Intel Xeon).", "Together these used 12 vCPU-minutes."]}}